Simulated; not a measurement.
{"reaction": "AgCl(vtms) → AgCl + SiMe3(vinyl)", "what": "Loss of vtms from chloro(vinyltrimethylsilane)silver as a neutral molecule, in the gas", "ligands": {"vtms": "vinyltrimethylsilane"}, "about": "Each species is calculated as one uncharged molecule in vacuum, in its lowest form found, whatever its form in a real solid, liquid or vapour. Molecules are chosen to fill series, and some have never been made.", "series": ["Loss of vtms from MCl(vtms) as a neutral molecule, in the gas", "Loss of L from AgClL as a neutral molecule, in the gas"], "method": {"program": "The DFT code, in Gaussian basis sets, with all electrons and scalar relativity (X2C).", "structures": "Shapes, conformers and spins were searched with the learned potential OrbMol-v2. The lowest few of each spin were then relaxed in PBE0-D3(BJ), which also gave the harmonic vibrations. That used x2c-TZVPPall on C and H, and the energies' basis on other atoms.", "energies": "Single points on those structures, each with a search for lower electronic states, in x2c-TZVPPall (quadruple zeta from K on) with added diffuse functions, and with no counterpoise correction. Open shells are unrestricted, and so is a singlet where that lowers it. Each species has the spin that is lowest in ωB97M-V, which is the main method. ωB97M(2) is a double hybrid. Its second-order term can fail badly for a partly filled d shell, above all in the first row.", "CCSD(T)": "On restricted Hartree–Fock orbitals, in x2c-TZVPPall, plus MP2's change on going to x2c-QZVPPall with added diffuse functions. Hf to Hg instead have cc-pwCVTZ-PP and cc-pwCVQZ-PP, with core potentials. The valence is correlated, with any shells just under it, and the rest is frozen. It isn't extrapolated to a complete basis.", "thermal_terms": "An ideal gas at 1 bar, of rigid rotors with PBE0-D3(BJ)'s unscaled harmonic vibrations. The entropy of modes under about 100 cm⁻¹ is damped by Grimme's formula. Only one conformer counts, so entropies and free energies of floppy molecules are rough. All the methods share these terms, and the spin–orbit shift.", "charges_and_bond_orders": "Intrinsic charges and spin populations come from the DFT code's own form of intrinsic atomic orbitals, and bond orders are Wiberg–Mayer indices in similar orbitals.", "spin_orbit_coupling": "Its shift is that of self-consistent two-component PBE0, in a triple-zeta basis with spin–orbit core potentials on heavy atoms. A light degenerate radical has its first-order lowering instead, and a free F, Cl or Br atom has its hydride's shift plus that lowering (an atom's from the DFT code's built-in PBE atom)."}, "check_against_measurements": "This reaction counts as unchecked, as the check had too few cases like it. On 25 measured binding enthalpies of neutral ligands (mostly CO on transition metals, and amines and ethers on group 13), ωB97M-V is off by a mean of 13 kJ/mol (12%), and misses the marks that were set beforehand.", "check_of_the_search": "Of 139 random reactions that were searched again, with 2.5 times the effort and other random starts, 0 of 263 species and 2 of 32 saddles came out over 4 kJ/mol lower. The largest fall in a barrier was 41 kJ/mol (13%). The reaction enthalpies moved by a mean of 0.1 kJ/mol (0.04%). That leaves out 1 whose repeat hadn't ended.", "products_less_reactants": {"enthalpy_at_298_K_kJ_per_mol": {"ωB97M-V": 118.4, "PBE0-D3(BJ)": 129.5, "r²SCAN-D4": 146.4, "ωB97M(2)": 132.7, "CCSD(T)": 133.6}, "agreement": "The 5 values agree on its sign. They span 28 kJ/mol, or 24% of ωB97M-V's.", "its_parts_kJ_per_mol": {"ωB97M-V electronic energy": 122.5, "spin–orbit shift": 0.7, "PBE0-D3(BJ) zero-point energy": -5.0, "heating to 298 K": 0.2}, "PBE0-D3(BJ)_entropy_at_298_K_J_per_mol_K": 153, "ωB97M-V_Gibbs_energy_at_1_bar_kJ_per_mol": {"298 K": 73, "500 K": 40, "700 K": 7}, "D3(BJ)_dispersion's_part_of_PBE0's_value_kJ_per_mol": 14.3}, "the_broken_bond_in_PBE0-D3(BJ)": {"ligand": "vtms", "binds": "by 2 of its 2 possible donor atoms", "distances_Å": {"Ag–C": [2.252, 2.255]}, "sum_of_those_bonds'_orders": 0.49, "ligand's_intrinsic_charge_e": 0.02, "ligand's_Bader_charge_e": 0.14, "electronic_energy_to_part_the_unrelaxed_fragments_kJ_per_mol": 142, "their_relaxation_afterwards_kJ_per_mol": {"the rest": 0, "the ligand": -8}}, "ceilings_on_the_rate": {"method": "A rough ceiling, as no path was searched: the equilibrium constant, times the rate at which the two products would rejoin if every collision of hard spheres 5 Å across did so, and at most kT/h. A barrier to rejoining, a change of spin or the need to line up makes the real rate lower, perhaps by powers of ten. It's the forward rate alone, in the high-pressure limit, so a small molecule at a reactor's pressure can be far slower, and a surface far faster. The rates aren't checked against measurements, and an error of 10 kJ/mol changes one 8-fold at 300 °C. The methods share their entropies, whose error can be tenfold too, and isn't in the spread.", "200 °C": {"log10_of_the_rate_per_s": {"ωB97M-V": 4.8, "PBE0-D3(BJ)": 3.6, "r²SCAN-D4": 1.7, "ωB97M(2)": 3.3, "CCSD(T)": 3.2}, "spread_across_methods_in_powers_of_ten": 3.1, "in_ωB97M-V": {"set_by": "the products' parting", "ΔH_kJ_per_mol": 117, "log10_of_the_prefactor_of_exp(−ΔH/RT)_per_s": 17.7}}, "300 °C": {"log10_of_the_rate_per_s": {"ωB97M-V": 7.1, "PBE0-D3(BJ)": 6.1, "r²SCAN-D4": 4.6, "ωB97M(2)": 5.8, "CCSD(T)": 5.8}, "spread_across_methods_in_powers_of_ten": 2.6, "in_ωB97M-V": {"set_by": "the products' parting", "ΔH_kJ_per_mol": 116, "log10_of_the_prefactor_of_exp(−ΔH/RT)_per_s": 17.7}}, "400 °C": {"log10_of_the_rate_per_s": {"ωB97M-V": 8.8, "PBE0-D3(BJ)": 7.9, "r²SCAN-D4": 6.6, "ωB97M(2)": 7.7, "CCSD(T)": 7.6}, "spread_across_methods_in_powers_of_ten": 2.2, "in_ωB97M-V": {"set_by": "the products' parting", "ΔH_kJ_per_mol": 114, "log10_of_the_prefactor_of_exp(−ΔH/RT)_per_s": 17.6}}}, "species": [{"species": "AgCl(vtms)", "name": "chloro(vinyltrimethylsilane)silver", "formula": "C5H12AgClSi", "spin": "singlet", "starts_relaxed": {"by the learned potential": 48, "by DFT, until clearly higher": 1}, "in_PBE0-D3(BJ)": {"bonds_to_the_centre": [{"ligand": "Cl", "count": 1, "distances_Å": {"Ag–Cl": 2.28}, "bond_order": 0.54, "relaxed_force_constant_N_per_m": 185, "ligand's_intrinsic_charge_e": -0.66}, {"ligand": "vtms", "count": 1, "binds": "by 2 of its 2 possible donor atoms", "distances_Å": {"Ag–C": [2.252, 2.255]}, "sum_of_those_bonds'_orders": 0.49, "ligand's_intrinsic_charge_e": 0.02}], "angles_degrees": {"Cl–Ag–vtms": [176]}, "centre's_charge_e": {"intrinsic": 0.64, "Bader": 0.48}, "dipole_moment_D": 7.3, "highest_filled_level_eV": -7.15, "orbital_gap_eV": 5.32, "zero_point_energy_kJ_per_mol": 409.2, "entropy_at_298_K_J_per_mol_K": 487, "strongest_harmonic_infrared_bands_[cm⁻¹,km/mol]": [[776, 21], [865, 313], [1007, 26], [1278, 78], [3131, 39]], "atoms_Å": "Ag 0.000 0.000 0.000; Cl 1.847 1.331 0.110; C -2.004 -0.982 0.324; C -1.294 -1.762 -0.540; Si -0.227 -3.250 -0.058; C 0.024 -3.235 1.793; C 1.401 -3.137 -0.965; C -1.171 -4.774 -0.593; H -1.982 -1.161 1.395; H -2.741 -0.264 -0.023; H -1.487 -1.607 -1.602; H 0.619 -4.101 2.093; H 0.559 -2.341 2.121; H -0.924 -3.286 2.335; H 1.248 -3.071 -2.045; H 2.005 -4.027 -0.769; H 1.978 -2.264 -0.654; H -0.601 -5.677 -0.360; H -1.357 -4.767 -1.669; H -2.135 -4.843 -0.084"}}, {"species": "AgCl", "name": "silver monochloride", "formula": "AgCl", "spin": "singlet", "spins_tried": ["singlet", "triplet"], "starts_relaxed": {"by the learned potential": 14, "by DFT, until clearly higher": 2}, "in_PBE0-D3(BJ)": {"bonds_to_the_centre": [{"ligand": "Cl", "count": 1, "distances_Å": {"Ag–Cl": 2.289}, "bond_order": 0.68, "relaxed_force_constant_N_per_m": 175, "ligand's_intrinsic_charge_e": -0.62}], "centre's_charge_e": {"intrinsic": 0.62, "Bader": 0.56}, "dipole_moment_D": 5.67, "highest_filled_level_eV": -7.58, "orbital_gap_eV": 4.43, "zero_point_energy_kJ_per_mol": 2.0, "entropy_at_298_K_J_per_mol_K": 246, "strongest_harmonic_infrared_bands_[cm⁻¹,km/mol]": [[333, 19]], "atoms_Å": "Ag 0.000 0.000 0.000; Cl 0.054 0.846 2.126"}}, {"species": "SiMe3(vinyl)", "name": "vinyltrimethylsilane", "formula": "C5H12Si", "smiles": "C=C[Si](C)(C)C", "spin": "singlet"}], "run_times": ["search over shapes, conformers and spins, with the learned potential OrbMol-v2, 3 runs (2 to 20 atoms): 14 to 99 s each on 4 vCPUs (AMD EPYC, Intel Xeon).", "PBE0-D3(BJ) relaxations and vibrations, in the DFT code, 2 runs (18 to 20 atoms): 46 to 331 s each on 8 vCPUs (AMD EPYC).", "single points in four functionals, with PBE0's charges and bond orders, in the DFT code, 2 runs (18 to 20 atoms): 44 to 191 s each on 8 vCPUs (AMD EPYC).", "PBE0-D3(BJ) relaxations and vibrations, in the DFT code (2 atoms): 98 s on 4 vCPUs (AMD EPYC).", "single points in four functionals, with PBE0's charges and bond orders, in the DFT code (2 atoms): 43 s on 4 vCPUs (AMD EPYC).", "PBE0 single points without and with spin–orbit coupling, in the DFT code (20 atoms): 21 s on 8 vCPUs (AMD EPYC).", "CCSD(T) in a triple-zeta basis, and MP2 in a quadruple-zeta one, in the DFT code (20 atoms): 566 s on 32 vCPUs (AMD EPYC).", "PBE0 single points without and with spin–orbit coupling, in the DFT code, 2 runs (2 to 18 atoms): 7 to 8 s each on 4 vCPUs (AMD EPYC).", "CCSD(T) in a triple-zeta basis, and MP2 in a quadruple-zeta one, in the DFT code (2 atoms): 10 s on 4 vCPUs (AMD EPYC).", "CCSD(T) in a triple-zeta basis, and MP2 in a quadruple-zeta one, in the DFT code (18 atoms): 98 s on 16 vCPUs (AMD EPYC).", "PBE0-D3(BJ) single points of the two unrelaxed fragments, in the DFT code (2 atoms): 13 s on 8 vCPUs (AMD EPYC)."]}